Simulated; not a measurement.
{"formula": "LaZn2Al2", "space_group": "I4/mmm", "property": "plasma frequency and Fermi velocity", "method": {"name": "r²SCAN", "program": "The DFT code and BoltzTraP2 26.3.1", "known_error": "In our tests on 28 metals, its plasma frequencies missed the measured ones by 13% in the median and were mostly too high, most of all in the magnets Fe and FeSn, at 1.7 and 2.6 times the measured."}, "notes": ["BoltzTraP2 interpolated the bands from 444 irreducible k-points. The sums over the Fermi surface are at 300 K, without spin–orbit coupling. The plasma frequency is Drude's, unscreened. All electrons are taken to have one mean free path λ, which isn't calculated. Correlations that make electrons heavier are left out."], "values": {"plasma_frequency_eV": 4.75, "rms_fermi_velocity_1e5_m_per_s": 7.57, "resistivity_times_mean_free_path_1e-16_ohm_m2": 17.6, "lowest_plasma_frequency_eV": 3.78, "highest_plasma_frequency_eV": 5.17, "resistivity_times_mean_free_path_along_best_axis_1e-16_ohm_m2": 15.8, "resistivity_times_mean_free_path_along_worst_axis_1e-16_ohm_m2": 22.7}, "structure": {"cell": {"a": 4.244, "c": 10.961}, "sites": [["La", "2a", 0, 0, 0], ["Zn", "4e", 0, 0, 0.3866], ["Al", "4d", 0, 0.5, 0.25]], "relaxed_in": "r²SCAN", "starting_structure": "a measured one from the Crystallography Open Database"}, "ground_state": {"method": "r²SCAN", "program": "dft", "energy_above_hull_meV_per_atom": 0, "magnetic_order": "none"}, "notes_on_the_results": {"notes": ["The plasma frequency is 5.17 eV in the ab plane and 3.78 along c, with a root mean square of 4.75.", "The resistivity times λ is 15.8 × 10⁻¹⁶ Ω m² in the ab plane and 22.7 along c, with a harmonic mean of 17.6."]}, "run_times": {"this_property": ["r²SCAN single point with band energies, 4 runs (5 atoms, 512 k-points): from 7 s (bands at 89 k-points) to 20 s (bands at 320 k-points) on 4 vCPUs, summing to 54 s.", "r²SCAN single point with band energies (5 atoms, 512 k-points, bands at 444 k-points): 3 s on 16 vCPUs (AMD EPYC).", "BoltzTraP2, band interpolation and Boltzmann transport, 3 runs (5 atoms, 3 bands): from 7 s (89 irreducible k-points) to 16 s (187 irreducible k-points) on 4 vCPUs (AMD EPYC), summing to 31 s.", "Together these used 6.5 vCPU-minutes."]}}